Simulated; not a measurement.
{"formula": "Sr2BiV3O11", "space_group": "P-1", "property": "point defect", "of": {"defect": "Mo on V's site", "site": ["V", "2i", 0.1392, 0.1114, 0.8351]}, "method": {"name": "r²SCAN supercell at one k-point, searched from several starting structures in PBEsol, relaxed in VASP, given its energies by single points in our DFT code, corrected for its size, and set against HSE06's band edges", "program": "VASP 6.6.1 for the supercells' structures, with our DFT code for their energies, our DFT code for the band edges and the permittivity, and pydefect 0.10.1 for the correction", "known_error": "Twenty donors' levels were 0.15 eV from measured ones on average, but the seven deeper than 0.1 eV were 0.4 off and the worst 1.4; formation energies were 0.5 eV off for Schottky and Frenkel pairs, nearly all in halides, and a like calculation of neutral oxygen vacancies was 0.8 eV off. All those tests but the oxygen vacancies' had VASP's energies for the supercells, and not our DFT code's. The cells weren't relaxed again in our DFT code, which would usually change the energies only slightly."}, "notes": ["Charges from +1 to −1 were calculated, in a supercell of 68 atoms whose images lie 9.7 Å apart. There, at one mean-value k-point, away from Γ, VASP relaxed twelve defect structures with PBEsol, and then, with r²SCAN, the best at each charge that the defect held. A relaxation stops, often at its first step in the second functional, once it is predicted to gain under 4 meV more in the first or 8 meV in the second, and that gain is counted. One that runs out of steps may have up to 50 meV left. The size correction (after Kumagai and Oba) uses a static permittivity of 12.8 to 20.0 by axis. Of three sites it is on the one that is lowest at a charge of +1, by 0.10 and 0.32 eV in PBEsol. Its other charges were started only there, and on another site its levels may differ.", "Only the nearest neighbours are listed, so longer bonds may be left out. In such a compound of Bi and V, HSE06's gap may be too wide as well as too narrow, and the levels' depths err with it. The edges' error also passes into the formation energies of charged states, and of those with a shallow or localised carrier."], "caution": "Some of these results are doubtful; see the notes after them.", "values": {"host_band_gap_eV": 4.05, "stable_charges": [1], "further_charges_may_be_stable": true, "transition_levels": [], "formation_energy_with_fermi_level_at_valence_band_top_eV": {"+1": -2.12}, "formation_energy_with_fermi_level_in_mid_gap_eV": -0.09, "growth_for_these_energies": {"favours_the_defect": "most", "chemical_potentials_from_elements_at_0_K_eV": {"Mo": -1.95, "V": -3.2}, "in_equilibrium_with": ["elemental Bi", "solid BiVO₄ from the Materials Project", "solid V₅O₉", "solid SrMoO₄ from the Materials Project"]}}, "structure": {"cell": {"a": 6.984, "b": 7.009, "c": 10.225, "alpha": 98.87, "beta": 95.76, "gamma": 92.54}, "sites": [["Sr", "2i", 0.147, 0.2543, 0.4761], ["Sr", "2i", 0.1583, 0.6079, 0.8646], ["Bi", "2i", 0.3468, 0.076, 0.1406], ["V", "2i", 0.1392, 0.1114, 0.8351], ["V", "2i", 0.3423, 0.7634, 0.5391], ["V", "2i", 0.3683, 0.5769, 0.237], ["O", "2i", 0.0451, 0.0578, 0.2327], ["O", "2i", 0.084, 0.2584, 0.9726], ["O", "2i", 0.1634, 0.4655, 0.2633], ["O", "2i", 0.1861, 0.9139, 0.489], ["O", "2i", 0.2002, 0.2576, 0.7301], ["O", "2i", 0.1998, 0.6041, 0.5986], ["O", "2i", 0.3276, 0.7493, 0.1375], ["O", "2i", 0.3285, 0.9719, 0.8927], ["O", "2i", 0.4686, 0.1264, 0.3506], ["O", "2i", 0.4734, 0.6596, 0.4055], ["O", "2i", 0.4926, 0.4026, 0.1561]], "relaxed_in": "r²SCAN", "starting_structure": "a calculated one from the Materials Project"}, "ground_state": {"method": "r²SCAN", "program": "our DFT code", "energy_above_hull_meV_per_atom": 0, "magnetic_order": "none"}, "notes_on_the_results": {"notes": ["Aligned by the mean electrostatic potential, HSE06's valence-band top lies 0.52 eV below r²SCAN's, and its conduction-band bottom 0.50 eV above r²SCAN's, whose gap is 3.03 eV with the supercell's settings. These values leave out spin–orbit coupling, which narrows the ground state's gap by 0.09 eV. Unless it is said below, a deep level stays put while those edges move, so its depth changes by that edge's shift.", "The formation energies and levels are from single points in our DFT code with r²SCAN, at the same k-point, on the structures that VASP relaxed: the perfect cell's and the defect's at a charge of +1, and also as the trapped electron distorts it. The elements' energies are our DFT code's too, as the chemical potentials are. The structures, the spins, the orbitals that decide which states count and the relaxation that follows a capture are VASP's. So are r²SCAN's own gap and band edges above, and the energy by which the perfect crystal traps a carrier, which therefore compares only roughly with the energies here.", "It isn't known whether the defect can turn negative.", "At a charge of +1, it has 4 O at 1.73 to 1.81 Å, where V had 4 O at 1.67 to 1.78 Å. At a charge of 0 the defect has the localised electron. 76% of its orbital is on one V, with 6% on one O nearby. The V's 4 bonds to O, of 1.66 to 1.81 Å, lengthen by between 0.02 and 0.12 Å.", "The following capture's numbers are only for information, and aren't settled, since the energy of one of its two charges isn't. At a charge of 0 the defect can capture a hole from the valence-band top, which frees 3.21 eV. The atoms then move, by 2.6 amu^½ Å in mass-weighted distance, and give 1.00 eV to phonons, so the emission peaks at 2.21 eV. Of that relaxation, 0.31 eV is the correction for the cell's size, mostly for the ions' polarisation beyond it. The motion and its forces are only those within the cell. By the forces that set off that motion, the phonons' mean energy is 75 meV, and so the Huang–Rhys factor is 13. That makes the band 0.64 eV wide at half its height in the cold, and 0.68 eV at 300 K. The two states' parabolas cross 1.2 eV up, which is the classical barrier to capture without light. Any error in HSE06's gap passes into these energies.", "Where Mo has a partly filled d or f shell, its levels are less sure, since r²SCAN misplaces such a shell. At a charge of −1 the extra electrons spread widely from each of the search's usual starting structures that settled in PBEsol, whose conduction band lies too low. So four distorted starting structures were relaxed again at a k-point where that band lies 0.12 eV higher. None gave a settled structure with those electrons localised in the gap. A DX centre isn't ruled out.", "An electron traps itself beside it by 0.87 eV, and in the perfect crystal by 0.73 eV, both by VASP, so the defect hardly binds it, and the energy and levels at a charge of 0 aren't counted.", "These numbers aren't settled, and are only for information. With the Fermi level at the valence-band top, the formation energy came out at 1.09 eV at a charge of 0. A localised carrier's energy is from an orbital of the distorted cell without it, and moves with its band edge from r²SCAN to HSE06. Counted from the valence-band top, the runs put the level (+1/0) at 3.21 eV.", "O₂ is taken as no richer than at 1000 K and 1 bar, and all else is at 0 K. With the Fermi level less than 2.12 eV above the valence-band top its energy is below zero, so it would form until it had pushed the Fermi level back.", "The remaining notes are on the crystal's structure and ground state.", "Without spin–orbit coupling, a wide gap in r²SCAN of an oxide of Bi is typically within about 10% of the measured edge of absorption."]}, "run_times": {"this_property": ["Our DFT code, r²SCAN single point (34 atoms, 24 k-points): 10 s on 16 vCPUs (AMD EPYC).", "Our DFT code, HSE06 single point with band energies (34 atoms, 12 k-points, bands at 2 k-points): 3.6 min on 16 vCPUs (AMD EPYC).", "Our DFT code, r²SCAN single point with band energies (34 atoms, 40 k-points, bands at 4 k-points): 15 s on 16 vCPUs (AMD EPYC).", "Our DFT code, r²SCAN DFPT Γ-point phonons, permittivity and Born charges with their ground state (34 atoms, 24 k-points, further k-points of its own for the field's response): 2.3 min on 16 vCPUs (Intel Xeon).", "pydefect, finite-size charge corrections, 20 runs: 2 to 4 s each on 4 vCPUs (AMD EPYC), summing to 53 s.", "Our DFT code, r²SCAN single point, 3 runs (68 atoms, 1 k-point): from 14 s to 23 s (charged cell) on 4 vCPUs (Intel Xeon), summing to 59 s.", "Our DFT code, r²SCAN single point with band energies (34 atoms, 40 k-points, bands at 12 k-points): 90 s on 4 vCPUs (Intel Xeon).", "Its runs, timed or not, include those on the perfect crystal, and any on an element, but not those behind its hull of competing phases."]}}